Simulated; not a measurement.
{"fragment": "cyclo[CH(CH2CH3)CH2CH2CH2CH2]", "formula": "C7H14", "face": "Rh(211)", "about": "Part of a network of reactions for the thermal atomic layer deposition of Rh on itself. The slab was cut from the crystal at rev-vdW-DF2's lattice (a = 3.811 Å), and is 8.4 Å thick, with its lowest 50% of atoms held. It has (111) terraces three atoms wide, between (100) steps. In rev-vdW-DF2's tests of this slab with Cl, CO and an adatom, a finer k-mesh than the energies' moved an energy of adsorption by up to 0.02 eV (1.3%), a wider cell (where the site was the same) by 0.006 eV (0.4%), and more held layers by 0.03 eV (1.7%), where the percentages are of those energies' mean size. The clean slab has no moment in rev-vdW-DF2, but r²SCAN+rVV10 has a magnetic state that is 2 meV an atom lower, which isn't used.", "method": "Plane-wave PAW DFT. rev-vdW-DF2 made the structures and vibrations, from starts that learned potentials proposed, and r²SCAN+rVV10, optB88-vdW and RPBE are single points on those structures. optB88-vdW is close kin to rev-vdW-DF2, so their agreement shows little, and RPBE has no dispersion, so it binds large fragments too weakly. A star marks what is adsorbed. Each fragment is alone in its cell on a clean face, where a film that grows is crowded and rough. Energies are electronic, with no zero-point energy unless they say so. The slab is Rh72, with its lowest 36 atoms held, in a cell of 1.07 nm² by 27.5 Å, with a dipole correction. Its k-mesh is 2×2 shifted for structures and 3×3 for energies, which are extrapolated from a Gaussian smearing of 0.2 eV. Each energy had a search for lower electronic states. rev-vdW-DF2's also tested for a magnet, and the other methods have spin only where it found one. Free molecules and solids were relaxed in rev-vdW-DF2 too, in cells and meshes of their own, and each method has one cutoff for them and the slab. Atoms count as bonded within 1.22 times the sum of their covalent radii plus 0.1 Å, and hollows of different stacking aren't told apart. Wavenumbers are with the slab held still, so by the reduced mass the stretch of a bond to one of its atoms is too low, by up to about half where that atom is much the lighter.", "search": "The learned potential PET-MAD relaxed 112 starts, which were made by docking it at random sites. It then tried 96 changes to the lowest. Another learned potential relaxed 144 more starts. DFT relaxed 5 of the proposed structures.", "known_errors": ["Against 9 binding energies of H, O and small molecules on Ru, Rh and Ir, derived from measurements, the mean absolute error was 0.33 eV (29% of the mean size) in rev-vdW-DF2, 0.49 (43%) in r²SCAN+rVV10, 0.33 (29%) in optB88-vdW and 0.29 (25%) in RPBE. In rev-vdW-DF2, all of them were too strong. RPBE's error is mostly that of NH₃ and two alkanes, which it binds too weakly or not at all. In rev-vdW-DF2, 7 differences between them of over 0.2 eV (0.61 on average) were 25% off, and 100% had the right sign. So rev-vdW-DF2 missed our pass mark (0.2 eV and 25%, with differences under 50% off and 85% right in sign). Trends between faces are barely tested. No measured case had a halogen, a precursor or a large ligand, or was on Mo or a compound.", "A random 75 early fragments were searched again, about three times as hard and from another seed. In rev-vdW-DF2 that found a state over 0.1 eV lower (3% of a mean formation energy) in 6 of them, by at most 0.8 eV. The larger ones among them had had about 50 to 65 starts on PET-MAD, where later ones have 112."], "adsorption_energy_eV": {"reaction": "cyclo[CH(CH2CH3)CH2CH2CH2CH2](g) → cyclo[CH(CH2CH3)CH2CH2CH2CH2]*", "rev-vdW-DF2": -0.97, "r²SCAN+rVV10": -1.22, "optB88-vdW": -1.11, "RPBE": 0.49, "range": "1.71 eV, 180% of their mean size (0.25 eV without RPBE)", "signs": "differ, but only by RPBE's"}, "formation_energy_eV": {"reaction": "7 CH4(g) → cyclo[CH(CH2CH3)CH2CH2CH2CH2]* + 7 H2(g)", "rev-vdW-DF2": 3.67, "r²SCAN+rVV10": 4.05, "optB88-vdW": 3.55, "RPBE": 6.16, "range": "2.61 eV, 60% of their mean size (0.50 eV without RPBE)", "signs": "agree"}, "desorption": {"about": "Whole, by detailed balance with an ideal gas, assuming that every collision sticks with no barrier, on 15 sites a nm². It may react sooner. The adsorbate's atoms vibrate harmonically on a rigid slab, with imaginary modes and those under 50 cm⁻¹ raised to that, which understates the entropy of what is loosely bound.", "°C": [200, 300, 400], "rev-vdW-DF2_zero_point_change_on_adsorbing_eV": -0.11, "free_energy_of_adsorption_at_10_Pa_eV": {"rev-vdW-DF2": [0.23, 0.49, 0.75], "r²SCAN+rVV10": [-0.02, 0.24, 0.5], "optB88-vdW": [0.09, 0.35, 0.61]}, "log10_rate_constant_per_s": {"rev-vdW-DF2": [6.3, 8.2, 9.4], "r²SCAN+rVV10": [3.7, 6.0, 7.6], "optB88-vdW": [4.8, 6.9, 8.4], "range": [2.6, 2.2, 1.8]}, "unbound_at_this_structure_or_too_weakly_bound_for_a_rate_in": ["RPBE"]}, "in_rev-vdW-DF2": {"bonded": "no bond to the slab", "bonds_to_the_slab_Å": "none, and the nearest contact is 2.20 Å", "own_bonds_Å": {"C1–C5": 1.52, "C5–C8": 1.52, "C8–C10": 1.53, "C10–C13": 1.54, "C13–C16": 1.55, "C8–C19": 1.53, "C16–C19": 1.54}, "bader_charge_e": -0.0, "bader_charges_e": {"C1": 0.02, "C5": 0.04, "C8": 0.04, "C10": 0.02, "C13": 0.02, "C16": 0.03, "C19": 0.03}, "work_function_eV": {"clean": 5.15, "with_it": 4.54}, "largest_move_of_a_slab_atom_Å": 0.03, "wavenumbers_cm-1": "38 43 55 80 87 104 134 142 170 213 250 384 419 525 611 707 739 787 840 875 905 924 928 942 992 1020 1028 1081 1109 1136 1157 1166 1186 1206 1215 1244 1248 1255 1273 1296 1314 1344 1373 1385 1389 1404 1405 1425 1431 2558 2660 2674 2735 2762 2815 2913 2914 2931 2959 2967 2980 2995 3003", "poses_and_their_eV_above_it_on_the_structures_mesh": [["no bond to the slab", 0.0], ["H to 1 Rh", 0.01], ["no bond to the slab", 0.02]], "structure_Å": "C1 0.00 0.00 2.52; H2 -1.10 -0.03 2.60; H3 0.23 0.46 1.53; H4 0.39 0.68 3.29; C5 0.61 -1.39 2.62; H6 0.10 -2.07 1.88; H7 0.40 -1.83 3.61; C8 2.11 -1.45 2.35; H9 2.26 -1.14 1.27; C10 2.75 -2.82 2.53; H11 2.46 -3.53 1.73; H12 2.41 -3.26 3.49; C13 4.26 -2.55 2.56; H14 4.69 -2.72 1.54; H15 4.81 -3.23 3.23; C16 4.42 -1.06 2.95; H17 4.87 -0.50 2.09; H18 5.10 -0.90 3.80; C19 3.00 -0.54 3.20; H20 2.73 -0.66 4.27; H21 2.89 0.53 2.95"}, "run_times": ["a search for a fragment's poses with the learned potential PET-MAD (93 atoms): 863 s on 16 vCPUs (AMD EPYC).", "relaxations with a learned potential, and not DFT (93 atoms): 34 s on one shared H100.", "rev-vdW-DF2 relaxation of a slab, 6 runs (72 to 93 atoms): 34 to 498 s each on 16 vCPUs (AMD EPYC, Intel Xeon).", "rev-vdW-DF2 single point on a slab, with a search for lower electronic states, 3 runs (72 to 93 atoms): 21 to 525 s each on 16 vCPUs (AMD EPYC).", "r²SCAN+rVV10 single point on a slab, with a search for lower electronic states, 2 runs (72 to 93 atoms): 139 to 213 s each on 16 vCPUs (AMD EPYC).", "optB88-vdW single point on a slab, with a search for lower electronic states, 2 runs (72 to 93 atoms): 38 to 67 s each on 16 vCPUs (AMD EPYC).", "RPBE single point on a slab, with a search for lower electronic states, 2 runs (72 to 93 atoms): 29 to 107 s each on 16 vCPUs (AMD EPYC).", "rev-vdW-DF2 force constants of an adsorbate by finite differences in the DFT code, 4 runs (93 atoms): 876 to 1,366 s each on 16 vCPUs (AMD EPYC, Intel Xeon)."]}